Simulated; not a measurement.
{"formula": "Al2P2Se6", "space_group": "R3", "property": "band gap", "method": {"name": "HSE06, without phonons or spin–orbit coupling, but for the values that name the coupling", "program": "dft", "known_error": "In our tests on 150 semiconductors to which it gave 1 to 4 eV, HSE06 missed the measured gap by 0.3 eV on average, and was up to about 1 eV too narrow in ionic ones."}, "notes": ["HSE06's band edges were sought on its k-mesh, at points where the ground state's bands lie at or near their edges, and where its own levels pointed to a narrower gap. So a place that symmetry doesn't fix is usually taken from those bands, and is only rough.", "Coordinates of k are in the reciprocal axes of the conventional cell."], "values": {"band_gap_eV": 1.11, "gap_type": "indirect", "valence_top_at": "near k = (0.2, 0.01, 1.47)", "conduction_bottom_at": "Γ", "least_direct_gap_eV": 1.67, "least_direct_gap_at": "near k = (0.15, 0.04, 0.11)", "band_gap_with_spin_orbit_eV": 1.08}, "structure": {"cell": {"a": 6.424, "c": 19.122}, "sites": [["Al", "3a", 0, 0, 0], ["Al", "3a", 0, 0, 0.3334], ["P", "3a", 0, 0, 0.5826], ["P", "3a", 0, 0, 0.7029], ["Se", "9b", -0.0021, 0.6747, 0.7488], ["Se", "9b", 0.0492, 0.3335, 0.9237]], "relaxed_in": "r²SCAN+rVV10", "starting_structure": "a calculated one from the Open Quantum Materials Database"}, "ground_state": {"method": "r²SCAN+rVV10", "program": "dft", "energy_above_hull_meV_per_atom": 86, "band_gap_eV": 0.76, "magnetic_order": "none"}, "notes_on_the_results": {"notes": ["The gap with spin–orbit coupling is HSE06's, less the 0.03 eV that the coupling takes from the gap in r²SCAN on this structure."]}, "run_times": {"this_property": ["HSE06 single point with band energies (10 atoms, 81 k-points, bands at 4 k-points): 40 s on 16 vCPUs (AMD EPYC).", "r²SCAN single point, 2 runs (10 atoms): 8 s (50 k-points) and 17 s (196 k-points) on 4 vCPUs (AMD EPYC).", "r²SCAN single point with band energies (10 atoms, 100 k-points, bands at 113 k-points): 10 s on 16 vCPUs (AMD EPYC).", "r²SCAN single point with band energies, 3 runs (10 atoms, 100 k-points): from 11 s (bands at 15 k-points) to 18 s (bands at 33 k-points) on 4 vCPUs (AMD EPYC), summing to 45 s.", "r²SCAN+SOC single point with band energies (10 atoms, 81 k-points, with a search for the band edges over many further k-points): 26 s on 16 vCPUs (AMD EPYC).", "Together these used 25 vCPU-minutes.", "Of these, the runs added for a study of the band edges with spin–orbit coupling (methods run: r²SCAN, r²SCAN+SOC) used 14 vCPU-minutes.", "A calculation may also rest on runs that weren't added for it."]}}